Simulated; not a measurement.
{"formula": "CaIn12Sn6", "space_group": "R-3", "property": "Bader charges", "method": {"name": "r²SCAN, with Bader's analysis of the density", "program": "our DFT code", "known_error": "In our tests on over 100 crystals, our DFT code's and VASP's mean charges of an element differed by 0.01 e in the median, and by about 0.3 e at most, in perchlorates, where our DFT code's match a calculation with all the electrons."}, "notes": ["Sites are numbered by element in the order of the structure's list, and are given only where an element's atoms differ by 0.05 e or more.", "A Bader charge is not an oxidation state: in a salt it's usually smaller, and in an alloy it also counts how the atoms share the space.", "Our own script averages the atoms' charges, and gives any maximum of the density on a bond between two like atoms of a non-metal or metalloid to those atoms.", "Electrons between the atoms, as in an electride, count as an atom's unless the density has a maximum there.", "The values leave out spin–orbit coupling.", "The remaining notes are on the crystal's structure and ground state.", "r²SCAN puts grey tin, the reference for Sn, about 0.1 eV per atom too far below white tin, the metal (against the real difference in Mehl et al., arXiv:2010.07168). So a metal's formation energy can be about 0.1 eV too high for each Sn atom, as our fit to measured intermetallics also finds, with a wide scatter. That changes its energy above the hull only where elemental Sn is a competing phase."], "structure": {"cell": {"a": 10.38, "c": 17.175}, "sites": [["Ca", "3a", 0, 0, 0], ["In", "18f", -0.0019, 0.1742, 0.1716], ["In", "18f", 0.0853, 0.2137, 0.4227], ["Sn", "18f", 0.0216, 0.475, 0.3535]], "relaxed_in": "r²SCAN", "starting_structure": "a calculated one from the Alexandria database"}, "values": {"mean_charges_e": {"Ca": 1.31, "In": 0.05, "Sn": -0.31}, "charges_of_unlike_sites_e": {"In1": 0.01, "In2": 0.08}, "mean_basin_volumes_Å3": {"Ca": 14.5, "In": 27.7, "Sn": 31.3}}, "ground_state": {"method": "r²SCAN", "program": "our DFT code", "energy_above_hull_meV_per_atom": 89, "magnetic_order": "none"}, "run_times": {"this_property": ["Our DFT code, r²SCAN single point with Bader charges (19 atoms, 175 k-points): 43 s on 16 vCPUs (Intel Xeon)."]}}